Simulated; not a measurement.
{"formula": "CuO", "space_group": "P4_2/mmc", "property": "the optical frequencies, with the atoms that move in each", "method": {"name": "lattice dynamics at Γ, starting from the crystal as relaxed in r²SCAN+D4", "program": "our DFT code", "run_in": "r²SCAN+D4", "as_run": ["Our DFT code calculated the vibrations at Γ from displacements in r²SCAN+D4, for the relaxed crystal, in its magnetic order and averaged over that order's domains."], "in_general": "The harmonic frequencies at the zone centre of the primitive cell are calculated in the ground state's own method and magnetic order, for a metal or an insulator. They leave out the longitudinal shift, anharmonicity and the rest of the zone, so they can't show that a crystal is stable. Against 15 or more crystals' measurements, r²SCAN's and HSE06's highest frequency was typically 2 or 3% off, more if soft. Our DFT code gives the force constants, or VASP the forces on displaced atoms, from which our own scripts take them. The scripts impose the crystal's symmetry and the acoustic sum rule, and find the modes."}, "notes": ["Our DFT code calculated the vibrations at Γ from displacements in r²SCAN+D4, for the relaxed crystal, in its magnetic order and averaged over that order's domains."], "structure": {"cell": {"a": 2.883, "c": 5.134}, "sites": [["Cu", "2c", 0, 0.5, 0], ["O", "2e", 0, 0, 0.25]], "relaxed_in": "r²SCAN+D4", "starting_structure": "a measured one from the Crystallography Open Database"}, "values": {"lowest_optical_vibration_at_Γ_in_cm⁻¹": 177, "highest_vibration_at_Γ_without_the_longitudinal_shift_in_cm⁻¹": 621}, "notes_on_the_results": {"notes": ["Optical vibrations at Γ in cm⁻¹, each with the element that has the largest share of its kinetic energy: 177 (×2, 95% Cu), 318 (100% Cu), 321 (×2, 100% O), 508 (×2, 75% O), 540 (80% O), 621 (100% O). In a polar crystal these are the transverse frequencies.", "Each element's frequency in cm⁻¹, if one of its atoms moved in every primitive cell, all in step, with the other atoms held, as a root mean square over sites and directions: Cu 242 and O 450. That leaves out the forces between an atom and its own copies, the nearest 2.9 Å away, so an atom that moved alone could be far faster. The root mean square of all the frequencies at Γ, with the three acoustic ones as zero, is 361 cm⁻¹."]}, "run_times": {"this_calculation": ["Our DFT code, r²SCAN+D4 finite-difference Γ-point phonons with their ground state (8 atoms, 243 k-points, spin-polarised): 6.7 min on 16 vCPUs (AMD EPYC)."]}}